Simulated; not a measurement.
{"formula": "TaZn8", "space_group": "I4/mmm", "property": "Bader charges", "method": {"name": "r²SCAN, with Bader's analysis of the density", "program": "our DFT code", "known_error": "In our tests on over 100 crystals, our DFT code's and VASP's mean charges of an element differed by 0.01 e in the median, and by about 0.3 e at most, in perchlorates, where our DFT code's match a calculation with all the electrons."}, "notes": ["Sites are numbered by element in the order of the structure's list, and are given only where an element's atoms differ by 0.05 e or more.", "A Bader charge is not an oxidation state: in a salt it's usually smaller, and in an alloy it also counts how the atoms share the space.", "Our own script averages the atoms' charges, and gives any maximum of the density on a bond between two like atoms of a non-metal or metalloid to those atoms.", "Electrons between the atoms, as in an electride, count as an atom's unless the density has a maximum there.", "The values leave out spin–orbit coupling."], "structure": {"cell": {"a": 8.197, "c": 3.861}, "sites": [["Ta", "2a", 0, 0, 0], ["Zn", "8h", 0.3266, 0.3266, 0], ["Zn", "8i", 0.3383, 0, 0]], "relaxed_in": "r²SCAN", "starting_structure": "a calculated one from the Alexandria database"}, "values": {"mean_charges_e": {"Ta": 0.74, "Zn": -0.09}, "charges_of_unlike_sites_e": {"Zn1": -0.07, "Zn2": -0.12}, "mean_basin_volumes_Å3": {"Ta": 16.8, "Zn": 14.1}}, "ground_state": {"method": "r²SCAN", "program": "our DFT code", "energy_above_hull_meV_per_atom": 89, "magnetic_order": "none"}, "run_times": {"this_property": ["Our DFT code, r²SCAN single point with Bader charges (9 atoms, 648 k-points): 37 s on 4 vCPUs (Intel Xeon)."]}}